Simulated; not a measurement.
{"formula": "Ag(BF4)2", "space_group": "C2/m", "property": "Bader charges", "method": {"name": "r²SCAN+rVV10, with Bader's analysis of the density", "program": "our DFT code", "known_error": "In our tests on over 100 crystals, our DFT code's and VASP's mean charges of an element differed by 0.01 e in the median, and by about 0.3 e at most, in perchlorates, where our DFT code's match a calculation with all the electrons."}, "notes": ["Sites are numbered by element in the order of the structure's list, and are given only where an element's atoms differ by 0.05 e or more.", "A Bader charge is not an oxidation state: in a salt it's usually smaller, and in an alloy it also counts how the atoms share the space.", "Our own script averages the atoms' charges, and gives any maximum of the density on a bond between two like atoms of a non-metal or metalloid to those atoms.", "The remaining notes are on the crystal's structure and ground state.", "Without a U, the gap in r²SCAN+rVV10 of a compound with moments on an open d shell can be several times too narrow.", "r²SCAN+rVV10 can choose the wrong magnetic order, or give one to a crystal that really has none."], "caution": "The crystal's structure or ground state is in some doubt; see the notes after the results.", "values": {"mean_charges_e": {"Ag": 1.42, "B": 2.52, "F": -0.81}, "charges_of_unlike_sites_e": {"F1": -0.73, "F2": -0.83, "F3": -0.83}, "mean_basin_volumes_Å3": {"Ag": 15.1, "B": 1.0, "F": 13.2}}, "structure": {"cell": {"a": 8.706, "b": 5.93, "c": 4.756, "beta": 92.8}, "sites": [["Ag", "2a", 0, 0, 0], ["B", "4i", 0.3182, 0, 0.671], ["F", "4i", 0.1465, 0, 0.67], ["F", "4i", 0.3519, 0, 0.3964], ["F", "8j", 0.1334, 0.3076, 0.1838]], "relaxed_in": "r²SCAN+rVV10", "starting_structure": "a calculated one from the Alexandria database"}, "ground_state": {"method": "r²SCAN+rVV10", "program": "our DFT code", "energy_above_hull_meV_per_atom": 11, "magnetic_order": "ferromagnetic", "kind_of_order_is_decided_in_this_method": false}, "notes_on_the_results": {"notes": ["The remaining notes are on the crystal's structure and ground state.", "The crystal's relaxation moved far from the starting structure.", "The magnetic order is undecided, since the lowest states are too close to rank with confidence.", "The gap depends on the order: in r²SCAN+rVV10 and on the same k-points, another state, with opposed spins and no net moment, has a gap that is 0.16 eV wider."]}, "run_times": {"this_property": ["Our DFT code, r²SCAN+rVV10 single point with Bader charges (11 atoms, 384 k-points, spin-polarised): 22 s on 16 vCPUs (AMD EPYC)."]}}